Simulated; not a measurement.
{"what": "Modifying a surface, as before an etch: added HCl, on a rearranged form of hydroxylated β-Ga₂O₃(010), with terminal OH and bridging OH", "coverage": "8 HCl molecules in the cell, which is 5.8 per nm², or 4 for each (1×1) cell of the unreconstructed face", "series": "The coverage changes, through 1, 2, 4, 6 and 8 in the cell.", "method": "Plane-wave PAW DFT in our DFT code, with a smooth cutoff centred on 570 eV, a Γ-centred 2×2 mesh, a dipole correction, and Gaussian smearing of 0.02 eV, extrapolated to zero. Slabs and gases were relaxed in r²SCAN+rVV10. RPBE, rev-vdW-DF2 and HSE06 are single points on the r²SCAN+rVV10 structures and lattice, and of those only rev-vdW-DF2 has dispersion. The cell keeps the untreated lattice, so a modified layer can be strained. Energies have no zero-point, thermal or spin–orbit terms, and none is a barrier. Each slab's energy had a search for lower electronic states, spin-polarised ones included (a lighter one in HSE06). Each gas is the lowest of a few shapes, in each functional's own lowest spin, which needn't be the measured ground state.", "starting_surface": "Ga₄₈H₃₂O₈₈, over 137.4 Å². The slab was cut from the bulk crystal, with 6 planes, of which the lowest 2 are held. Water was split on it, at places that were sought with the learned potential PET-MAD and ranked in r²SCAN+rVV10. Its back has the same ending, which is held too. All that, and any count in its name, describes the surface as it was first made. A further search with nothing added, on learned potentials and then in DFT, found a rearranged form, which is the start here. Its energy against the first, in eV a cell, is -0.88 in r²SCAN+rVV10, +0.19 in RPBE and -0.45 in rev-vdW-DF2. Back bonds broken: 10 Ga–O. New ones: 11 Ga–O. It has 6 fewer OH and 3 more H₂O. Atoms other than H, N, O, S and halogens that lie over 1.2 Å from the first places that they best match: 7 Ga (up to 1.9 Å). A real surface needn't have this form.", "search": "Basin hopping with short anneals, on the learned potentials PET-MAD-XS and PET-MAD-S (1.6), which have no spin, tried 11,587 structures, with the added atoms on the surface, in its bonds and beneath it. From the lowest, 200 more were tried on another learned potential. The lowest from a search that began on the surface as it was first made was a start and a candidate too. The lowest structures at a neighbouring coverage (after a further search) and with other added elements were also tried here, first on a learned potential. The surface's own atoms could move, but none was added or lost. A structure didn't count if a molecule had come off (but for a hydride that hydrogen bonds hold), if two like added atoms had bonded, if one lay among the held atoms, or if it stood over 6 Å above the starting top. DFT calculated 21 of them and relaxed 13, with PET-MAD-S choosing the optimiser's steps. The lowest in this cell needn't be the real surface's form, nor one that it can reach.", "known_errors": "This surface's values haven't been checked against measurements. On elemental metals, r²SCAN+rVV10 overbound 14 measured adatoms by a mean 12% of their bonds (0.41 eV), and RPBE erred by 5%. Against nine measured enthalpies of reactions among main-group gases, the bare electronic energies were off by a mean 2% (0.16 eV) in r²SCAN+rVV10, 8% in RPBE, 5% in rev-vdW-DF2 and 2% in HSE06. Against four of tungsten's fluorides, which also lack spin–orbit coupling, r²SCAN+rVV10 overbound by a mean 7% (0.9 eV). Removal energies haven't been checked against measurements, and aren't etch rates. They can jump by several eV between coverages, with how well the hole heals. Of about 1,600 whose remaining atoms another calculation also reached, a fifth were over 10% lower with the rest in its lowest known form. RPBE's removal energies can be far below the others'. In one test each on Si, TiN and HfO₂, relaxing the slabs in RPBE at its own volume raised them by 1, 5 and 19% (up to 0.65 eV), which closed under a fifth of that difference. A second search, twice as hard and from another seed, ended over 0.05 eV a cell above or below the first in 3 of 78 plain overlayers, and in 33 of 76 rebuilt layers. Those 33 differed by a median 3% of the mean reaction energy (0.04 eV), and four by over 10%. On the same structures and one k-point, VASP differed from our DFT code by a mean 0.7% in both 173 reaction energies (0.01 eV) and 100 removal energies (0.03 eV). Lower structures can still have been missed. A rebuilt layer's shift of levels depends on the structure that its search ended in, which all the methods share. In 76 such layers a second search moved it by a mean 22% (0.24 eV) in r²SCAN+rVV10, and by up to 2 eV, with a change of sign. It moved 78 plain overlayers' shifts by a mean 4%, and seven of those by 0.05 to 0.5 eV.", "lowest_structure_in_r²SCAN+rVV10": "Back bonds broken in the cell: 17 (3 of them to the starting surface's bridging OH, NHₓ or F). Added atoms that lie beneath a neighbour, other than H on N, O or a halogen: 0. Atoms other than H, N, O, S and halogens that lie over 1.2 Å from the starting places that they best match: 7 Ga (up to 3.0 Å; 2 lifted by over 1.5 Å, and at most 3.0). Still whole: 0 of the 8 HCl. New bonds among the surface's own atoms: 5 Ga–O. These changes count from the rearranged start. Of the back bonds of the surface as it was first made it breaks fewer (6), so some may only undo that rearrangement. New bonds to the starting surface's terminal groups aren't counted, though those can take part. Formed, and still on the surface: 3 H₂O (3 bonded to an atom of the surface).", "reaction_energies_eV (negative is downhill)": [{"reaction": "HCl(g) → HCl(surface, split or whole)", "mean_from_the_starting_surface": {"r²SCAN+rVV10": -1.13, "RPBE": -0.7, "rev-vdW-DF2": -1.05, "HSE06": -0.94}, "methods_on_its_sign": "they agree", "mean_from_6_to_8_in_the_cell": {"r²SCAN+rVV10": -1.0, "RPBE": -0.66, "rev-vdW-DF2": -1.01, "HSE06": -0.83}}], "taking_off_an_atom": {"about": "The energy to take one atom of the surface into the gas, alone or with ligands from within 5 Å. PET-MAD-S ranked up to 12 unlike atoms that have enough within that reach, mostly with only their own and the nearest others, and DFT relaxed what the easiest of those left behind. That had no further search, so each value is an upper bound on its reaction's energy in this cell. A lone atom was taken from a modified site. Bonds and moves are net changes, since a like atom can drop into the hole. Only these products were tried.", "from_this_surface": [{"leaves_as": "GaCl₃(g)", "its_unpaired_electrons_in_r²SCAN+rVV10": 0, "energy_eV": {"r²SCAN+rVV10": 2.45, "RPBE": 1.0, "rev-vdW-DF2": 2.16, "HSE06": 1.67}, "methods_on_the_sign": "they agree", "bonds_cut": {"Ga–Cl": 1, "Ga–O": 2}, "net_bonds_gained_by_the_rest": {"Ga–O": 1}, "its_ligands": "It had 2 of its 3 ligands, and took 1 from other atoms.", "atoms_tried": 1, "largest_move_of_the_rest_Å": 3.27}, {"leaves_as": "H₂O(g)", "its_unpaired_electrons_in_r²SCAN+rVV10": 0, "energy_eV": {"r²SCAN+rVV10": 1.03, "RPBE": 0.04, "rev-vdW-DF2": 0.77, "HSE06": 0.59}, "methods_on_the_sign": "they agree", "bonds_cut": {"Ga–O": 1}, "its_ligands": "It had 2 of its 2 ligands already.", "atoms_tried": 8, "largest_move_of_the_rest_Å": 2.34}]}, "the_modified_layer": {"about": "All in r²SCAN+rVV10, as means over each group. For the surface's own atoms, two numbers are the values before and after the modification. Bonds are judged by distance. A back bond joins two of the starting surface's atoms, other than H and terminal groups, and counts as broken once it's 25% longer or another atom has gone into it. ICOHP (more negative for a stronger covalent bond, and not a bond energy) and the bond order ICOBI come from our DFT code's own, still provisional projection, and compare only between bonds of the same elements. Bader's charges are left out where their basins are in doubt. Löwdin's depend on the projection, and show only trends.", "added_atoms": [{"atoms": "8 Cl, bonded to 1 Ga", "height_over_those_Å": 1.26, "Bader_charge_e": -0.66, "Löwdin_charge_e": -0.34, "Cl–Ga": {"length_Å": 2.312, "range_Å": [2.14, 2.49], "ICOHP_eV": -5.38, "ICOBI": 0.66}}, {"atoms": "8 H, bonded to 1 O", "height_over_those_Å": 0.53, "Bader_charge_e": 0.63, "Löwdin_charge_e": 0.4, "H–O": {"length_Å": 0.977, "ICOHP_eV": -9.09, "ICOBI": 0.74}}], "lowest_and_highest_added_atom_over_the_starting_top_Å": [-2.86, 1.98], "mean_distance_to_the_nearest_like_added_atom_Å": {"H": 3.15, "Cl": 3.85}, "the_surface's_atoms": [{"atoms": "4 Ga, bonded to 1 Cl of the added atoms", "rise_Å": 0.16, "Bader_charge_e": [1.96, 2.01], "change_of_Löwdin_charge_e": -0.09, "back_bonds_an_atom": {"before": 3.2, "kept": 2.5, "broken": 0.8, "new": {"O": 0.8}}, "kept_back_bonds": {"to": "O", "length_Å": [1.857, 1.949], "ICOHP_eV": [-5.92, -4.75], "ICOBI": [0.612, 0.465]}}, {"atoms": "2 lifted Ga, bonded to 2 Cl of the added atoms", "rise_Å": 2.98, "Bader_charge_e": [2.03, 1.81], "change_of_Löwdin_charge_e": -0.2, "back_bonds_an_atom": {"before": 6.0, "kept": 2.0, "broken": 4.0}, "kept_back_bonds": {"to": "O", "length_Å": [1.951, 1.873], "ICOHP_eV": [-4.68, -5.46], "ICOBI": [0.452, 0.587]}}, {"atoms": "6 O, bonded to 1 H of the added atoms", "rise_Å": 0.03, "Bader_charge_e": [-1.33, -1.29], "change_of_Löwdin_charge_e": 0.07, "back_bonds_an_atom": {"before": 2.8, "kept": 1.7, "broken": 1.2}, "kept_back_bonds": {"to": "Ga", "length_Å": [1.941, 1.908], "ICOHP_eV": [-5.01, -5.26], "ICOBI": [0.499, 0.509]}}, {"atoms": "2 lifted O, bonded to 1 H of the added atoms", "rise_Å": 2.62, "Bader_charge_e": [-1.25, -1.22], "change_of_Löwdin_charge_e": 0.09, "back_bonds_an_atom": {"before": 2.0, "kept": 1.0, "broken": 1.0}, "kept_back_bonds": {"to": "Ga", "length_Å": [1.949, 1.962], "ICOHP_eV": [-4.7, -4.23], "ICOBI": [0.454, 0.441]}}], "broken_back_bonds_in_the_cell": 17}, "levels_eV": {"about": "The edges are the highest filled and lowest empty levels on the mesh, from the vacuum over the top face. The whole slab's are often states of its untreated back, so the upper half's take only levels with a third or more of their weight above about the starting slab's middle, and can jump by 1 eV or more as a level crosses that share. They are a thin slab's, which may be surface states, and aren't the bulk's ionisation energy or electron affinity.", "edges": {"r²SCAN+rVV10": {"before": {"whole_slab": [-6.31, -2.84], "upper_half": [-6.39, -2.84]}, "after": {"whole_slab": [-7.19, -3.63], "upper_half": [-7.19, -3.63]}}, "HSE06": {"before": {"whole_slab": [-7.13, -2.46], "upper_half": [-7.17, -2.46]}, "after": {"whole_slab": [-7.85, -3.28], "upper_half": [-7.85, -3.28]}}}, "rise_of_the_vacuum_level_over_the_held_atoms'_potential": {"r²SCAN+rVV10": 0.94, "RPBE": 0.98, "rev-vdW-DF2": 0.88, "HSE06": 0.97}}, "other_structures": {"others_that_r²SCAN+rVV10_relaxed_to_within_0.01_to_0.2_eV_a_cell": 2, "some_with_other_sites_or_bonds (which needn't be the next lowest)": [{"r²SCAN+rVV10_energy_above_this_one_eV_a_cell": 2.74, "added_atoms": "7 H bonded to 1 O; 4 Cl bonded to 1 Ga; 3 Cl held by hydrogen bonds alone; 1 Cl bonded to 1 H; 1 H bonded to 1 Cl. Broken bonds of the surface's own: 0."}]}, "structure": {"about": "Relaxed in r²SCAN+rVV10, in Cartesian Å, and without its 84 deepest atoms.", "cell": [[11.595, 0.0, 0.0], [-2.913, 11.854, 0.0], [0.0, 0.0, 31.0]], "added": ["Cl 9.64 1.79 15.76", "Cl 3.84 1.80 15.75", "H 7.99 10.48 15.73", "H 2.20 10.48 15.73", "Cl -1.66 11.27 14.64", "Cl 4.13 11.28 14.64", "Cl 6.78 7.99 13.78", "Cl 0.98 7.99 13.78", "Cl 7.11 3.95 13.57", "Cl 1.31 3.95 13.57", "H -0.65 4.07 13.27", "H 6.19 2.23 12.47", "H 0.40 2.23 12.47", "H 0.24 10.35 12.24", "H 4.03 11.35 10.92", "H -1.76 11.35 10.92"], "others": ["O 1.24 10.35 15.63", "O 7.04 10.35 15.63", "H 1.13 9.53 15.06", "H 6.93 9.53 15.05", "Ga 3.34 0.01 14.68", "Ga 9.14 0.01 14.68", "H 9.64 3.54 14.01", "H 3.85 3.54 14.01", "H 4.07 8.15 13.61", "H -1.73 8.15 13.61", "H 5.15 4.07 13.27", "O 9.96 4.02 13.23", "O 4.16 4.02 13.23", "O 1.17 11.66 13.07", "O 6.97 11.66 13.07", "O 3.92 8.04 12.66", "O -1.87 8.04 12.66", "H 2.36 10.56 12.40", "H 8.15 10.56 12.40", "H 8.96 6.47 12.37", "H 3.16 6.47 12.37", "H 0.63 5.74 12.32", "H 6.43 5.74 12.32", "H 6.03 10.35 12.24", "H 9.05 9.24 12.11", "H 3.25 9.24 12.11", "Ga 4.15 1.01 11.72", "Ga 9.95 1.01 11.72", "O 5.74 6.01 11.69", "O -0.06 6.01 11.69", "Ga -0.25 7.96 11.68", "Ga 5.55 7.96 11.68", "O 2.82 10.09 11.67", "O 8.62 10.09 11.67", "O 8.55 5.92 11.66", "O 2.75 5.92 11.66", "Ga 8.70 4.00 11.65", "Ga 2.91 4.00 11.65", "O 5.79 1.89 11.65", "O 0.00 1.89 11.65", "O 8.52 2.12 11.59", "O 2.72 2.12 11.59", "O 5.82 9.83 11.44", "O 0.02 9.83 11.44", "Ga 7.14 1.93 10.22", "Ga 1.35 1.93 10.22", "O 7.31 3.92 10.20", "O 1.51 3.92 10.20", "Ga 5.74 4.91 10.18", "Ga -0.06 4.91 10.18", "O 7.09 7.99 10.17", "O 1.30 7.99 10.17", "O 4.31 0.04 10.17", "O 10.11 0.04 10.17", "O 9.93 4.04 10.16", "O 4.14 4.04 10.16", "Ga 1.47 9.97 10.16", "Ga 7.27 9.97 10.16", "O 7.29 0.00 10.15", "O 1.49 0.00 10.15", "Ga 8.65 7.00 10.13", "Ga 2.85 7.00 10.13", "O -1.33 7.84 10.07", "O 4.46 7.84 10.07", "O 5.92 1.99 8.71", "O 0.13 1.99 8.71", "O 2.73 9.90 8.70", "O 8.53 9.90 8.70", "Ga 4.33 1.10 8.68", "Ga 10.12 1.10 8.68", "Ga 4.34 10.76 8.67", "Ga -1.46 10.76 8.67", "O 8.54 2.08 8.66", "O 2.74 2.08 8.66", "O 5.81 5.87 8.62", "O 0.01 5.87 8.62", "O 5.92 9.79 8.61", "O 0.12 9.79 8.61", "Ga 8.75 4.07 8.61", "Ga 2.95 4.07 8.61", "O 8.61 5.98 8.60", "O 2.81 5.98 8.60", "Ga -0.10 7.79 8.60", "Ga 5.70 7.79 8.60"]}, "run_times": ["r²SCAN+rVV10 relaxation of the starting surface in our DFT code, with other functionals' single points, 2 runs (168 atoms): 1,103 to 1,606 s each on 16 vCPUs (AMD EPYC, Intel Xeon Platinum 8488C).", "r²SCAN+rVV10 relaxations of a gas in our DFT code, with other functionals' single points, 3 runs (2 to 4 atoms): 89 to 800 s each on 8 vCPUs (AMD EPYC).", "relaxations with the treatment undone, on the learned potential PET-MAD-S (1.6): 54 s on 16 vCPUs (AMD EPYC 9755).", "HSE06 single points in our DFT code, from r²SCAN+rVV10's states, 2 runs (168 to 184 atoms): 64 to 146 s each on one H100.", "basin hopping on the learned potentials PET-MAD-XS and PET-MAD-S (1.6), 3 runs (184 atoms): 8,344 to 10,599 s each on 16 vCPUs (AMD EPYC, Intel Xeon).", "random changes to structures, with no calculation: 13 s on 4 vCPUs (AMD EPYC).", "relaxations with a learned potential, and not DFT, 3 runs (184 atoms): 2 to 22 s each on one shared H100.", "r²SCAN+rVV10 relaxations of a coverage's candidates in our DFT code, with other functionals' single points (184 atoms): 7,304 s on 16 vCPUs (AMD EPYC 9755).", "r²SCAN+rVV10 relaxations of the surfaces that products leave behind, in our DFT code, with other functionals' single points (181 atoms): 4,677 s on 16 vCPUs (AMD EPYC 9755)."]}